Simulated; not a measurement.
{"material": "amorphous Zn₇₈In₂₂ oxide", "nominal_atomic_percent": {"In": 10.43, "O": 52.61, "Zn": 36.97}, "how_its_cells_were_made": "The learned potential PET-MAD-S 1.6 cooled 6 melts of about 97 atoms (starting temperature 2900 to 3300 K) at 66 to 190 K/ps, with its pressure corrected to DFT's, to 45% of their starting temperature, and then to 300 K in a few ps. VASP, in r²SCAN+rVV10 without spin, then relaxed each glass's atoms and volume at 0 K. Springs kept the hot anions from pairing. So fast a quench leaves more disorder than a real glass has, and the composition may really crystallise or unmix.", "cells": 6, "density": {"method": "The volume that VASP's r²SCAN+rVV10 gave after the learned potential's quench.", "known_error": "It was 4% from the measured density (root mean square) in 45 oxide glasses and dense films.", "g_per_cm3": 5.85}, "thermal_conductivity": {"method": "Calculated by the harmonic theory of Allen and Feldman, in r²SCAN+rVV10 without spin, by our plane-wave PAW DFT code. That relaxed each cell's atoms again at its volume, to 0.003 eV/Å, and found its force constants by perturbation theory, at 500 eV and Γ. They were interpolated to 4×4×4 wavevectors, with the long-ranged forces of the Born charges. A mode's diffusivity sums its couplings to the others by the heat flux, and we gave that sum's delta function a Gaussian's standard deviation of 0.91 to 0.95 meV, which is four spacings of the lower half of the modes. The modes have Bose–Einstein statistics, and the structure is frozen at every temperature. Anharmonicity, the long free paths of sound waves, any electrons' heat and a film's interfaces are left out.", "known_error": "It usually reads low, and it failed its check on films. For about 55 bulk oxide glasses at room temperature, it gave a median 0.8 of the measured value, and 0.65 to 1.1 for eight in ten. About a quarter of those were measured as diffusivities, which we multiplied by our own heat capacities. For 19 oxide and nitride films the median was 0.8 too, but that range was 0.5 to 1.6, and it predicted the changes between one laboratory's films no better than assuming none. In–Zn and In–Ga–Zn oxides read 0.45 to 0.75, and no oxide of Hf or Zr could be checked. Other temperatures are nearly unchecked, and the cold values can be much lower still, as Si₃N₄'s was at 100 K.", "numerical_tests": "In tests on three to fourteen oxide cells each, other k-points, a higher cutoff or HSE06 moved the value at 300 K by under 2%. Twice the atoms moved Al₂O₃'s by 2%, and SiO₂'s by −1 ± 8%. VASP's force constants, with our own sum, agreed within 3% in two cells.", "cautions": ["Some of these results are doubtful; see the notes after them."], "at_300_k_w_per_m_k": 0.755, "its_standard_error_over_the_cells": 0.01, "by_cell_at_300_k_w_per_m_k": {"1": 0.781, "2": 0.787, "3": 0.763, "4": 0.753, "5": 0.748, "6": 0.701}, "thermal_diffusivity_at_300_k_mm2_per_s": 0.285, "by_temperature_w_per_m_k": {"100 K": 0.459, "150 K": 0.583, "200 K": 0.665, "250 K": 0.719, "300 K": 0.755, "400 K": 0.799, "500 K": 0.821, "600 K": 0.835}, "notes_on_the_results": {"cautions": ["In cells 1 and 3, the Bragg reflections are near or over our limit for a glass, so there may be some crystalline order."]}}, "minimum_thermal_conductivity": {"method": "Cahill and Pohl's formula, for comparison, with the speeds of sound from Voigt's averages of VASP's r²SCAN+rVV10 elastic constants. For those a learned potential proposed how the ions follow a strain.", "known_error": "For about 75 oxides and nitrides, the value at 300 K was a median 1.0 times the measured one, and 0.7 to 1.6 for eight in ten. Such cells' Young's moduli average about a fifth under the measured ones, so the speeds are probably a tenth low.", "longitudinal_and_transverse_speeds_km_per_s": [4.98, 2.39], "at_300_k_w_per_m_k": 0.9, "at_high_temperature_w_per_m_k": 1.0}, "thermodynamics": {"method": "Our harmonic sums over the same r²SCAN+rVV10 modes of our DFT code, at constant volume.", "known_error": "They weren't checked against measurements. They leave out anharmonicity, expansion, the glass transition and the configurational entropy.", "heat_capacity_j_per_g_k": {"100 K": 0.218, "150 K": 0.307, "200 K": 0.374, "250 K": 0.421, "300 K": 0.453, "400 K": 0.493, "500 K": 0.515, "600 K": 0.528}, "vibrational_entropy_at_300_k_j_per_k_and_mole_of_atoms": 23.8, "zero_point_energy_mev_per_atom": 57.2}, "vibrations": {"method": "Our sums over the same harmonic r²SCAN+rVV10 modes and Allen–Feldman diffusivities of our DFT code, with the cells pooled. A participation ratio is 1 where all atoms share a mode's energy equally.", "known_error": "They weren't checked against measurements. In four cells of various glasses, VASP's wavenumbers agreed within about 5 cm⁻¹ (root mean square). So small a cell describes the lowest band poorly, and overstates a localised mode's participation ratio.", "columns": ["per cent of the modes", "their mean diffusivity in mm²/s", "per cent of the conductivity at 300 K", "their mean participation ratio at Γ", "per cent of the infrared intensity at Γ, by the Born charges of every cell"], "by_wavenumber_per_cm": {"0 to 50": [2.2, 0.722, 6.8, 0.17, 0.3], "50 to 100": [11.8, 0.408, 20.7, 0.32, 1.1], "100 to 150": [14.4, 0.369, 22.4, 0.35, 2.0], "150 to 200": [9.5, 0.35, 13.7, 0.38, 3.0], "200 to 250": [8.5, 0.262, 8.8, 0.37, 4.1], "250 to 300": [6.1, 0.145, 3.3, 0.28, 7.6], "300 to 350": [6.1, 0.152, 3.3, 0.23, 16.2], "350 to 400": [7.0, 0.205, 4.8, 0.25, 21.3], "400 to 450": [6.9, 0.217, 4.7, 0.26, 16.6], "450 to 500": [7.2, 0.21, 4.3, 0.25, 11.3], "500 to 550": [6.8, 0.198, 3.5, 0.23, 7.8], "550 to 600": [6.3, 0.166, 2.5, 0.19, 4.0], "600 to 650": [4.7, 0.099, 1.0, 0.11, 2.7], "650 to 700": [2.0, 0.028, 0.1, 0.03, 1.6], "700 to 750": [0.5, 0.016, 0.0, 0.02, 0.5]}}, "dielectric_response": {"method": "Perturbation theory in r²SCAN+rVV10 by our DFT code, on a shifted 2×2×2 mesh, with the ions' part from the harmonic modes at Γ. One soft mode can dominate that part in a cell, so these are medians over every cell.", "known_error": "These weren't themselves checked against measurements. In 356 oxide cells both constants were a median 2% above those of a method in VASP, whose static constant erred by about 25% against measured oxides. That one was 1.6 to 1.8 times too high for five of nine films with much La or Zr, and only 0.4 to 0.6 of the four highest measured constants, those of Nb₂O₅, SrTa₂O₆, LaLuO₃ and a bismuth borate.", "electronic_dielectric_constant": 4.45, "static_dielectric_constant": 12.8, "mean_born_charges_e": {"In": 3.14, "O": -2.09, "Zn": 2.09}}, "notes_on_the_results": {"remarks": ["1 of the 6 melts showed Bragg peaks at first, and ended amorphous only when cooled again, faster."]}, "run_times": ["r²SCAN+rVV10 relaxation, perturbation theory with a field and Allen–Feldman sums in our DFT code, 6 runs (95 to 99 atoms): 586 to 747 s each on 16 vCPUs (AMD EPYC)."]}